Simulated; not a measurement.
{"formula": "Mg5Ga2", "space_group": "Ibam", "property": "electric field gradients and quadrupole couplings", "method": {"name": "r²SCAN", "program": "dft", "known_error": "In our tests on 74 crystals, 83 quadrupole couplings of various elements lay typically 10% from the measured ones, and within 25% four times in five, though small ones can be far off."}, "notes": ["The gradients are for atoms at rest. Vzz is the tensor's principal value of largest size. A coupling is the size of eQVzz/h, for the isotope's tabulated quadrupole moment Q (Stone, IAEA, INDC(NDS)-0833, 2021). A site's number counts its element's sites in the structure's order."], "caution": "Some of these results are doubtful; see the notes after them.", "values": {"sites": {"Mg1": {"Vzz_1e21_V_per_m2": 0.35, "asymmetry": 0.26, "isotope": "25Mg", "quadrupole_coupling_size_MHz": 1.69, "highest_NQR_line_MHz": 0.499}, "Mg2": {"Vzz_1e21_V_per_m2": 0.76, "asymmetry": 0.82, "isotope": "25Mg", "quadrupole_coupling_size_MHz": 3.64, "highest_NQR_line_MHz": 0.991}, "Mg3": {"Vzz_1e21_V_per_m2": -1.03, "asymmetry": 0.3, "isotope": "25Mg", "quadrupole_coupling_size_MHz": 4.94, "highest_NQR_line_MHz": 1.46}, "Ga": {"Vzz_1e21_V_per_m2": -1.96, "asymmetry": 0.16, "Vzz_axis": "at 15° to its shortest bond (to Mg)", "isotope": "69Ga", "quadrupole_coupling_size_MHz": 8.12, "highest_NQR_line_MHz": 4.08}}}, "structure": {"cell": {"a": 6.926, "b": 13.586, "c": 5.996}, "sites": [["Mg", "4a", 0, 0, 0.25], ["Mg", "8g", 0, 0.2324, 0.25], ["Mg", "8j", 0.1547, 0.416, 0], ["Ga", "8j", 0.2363, 0.6222, 0]], "relaxed_in": "r²SCAN", "starting_structure": "a measured one from the Crystallography Open Database"}, "ground_state": {"method": "r²SCAN", "program": "dft", "energy_above_hull_meV_per_atom": 0, "magnetic_order": "none"}, "notes_on_the_results": {"notes": ["At Ga, a coarser mesh of k-points changes the gradient by 6%.", "By Löwdin's projections, Ga's p orbital along the axis of Vzz holds 1.32 electrons, and the two across it 1.29 each on average. These counts move charge from anions to cations, so they compare only between sites with like neighbours, and to about 0.03 electron. In our tests an imbalance of under 0.2 electron followed the gradient poorly.", "At Mg1, Mg2 and Mg3, a coarser mesh of k-points may change the gradient by up to a quarter, or by 0.04 × 10²¹ V/m² where it is small.", "Where the asymmetry is near 1, Vzz's sign and axis say little."]}, "run_times": {"this_property": ["r²SCAN single point with electric field gradients, 2 runs (14 atoms): 8 s (320 k-points) and 12 s (768 k-points) on 16 vCPUs (AMD EPYC).", "r²SCAN single point (14 atoms, 320 k-points): 11 s on 16 vCPUs (AMD EPYC).", "Together these used 8.3 vCPU-minutes."]}}